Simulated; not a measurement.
{"formula": "Cr4(P4O13)(PO4)(P2O7)", "space_group": "P-1", "property": "orbital make-up of the electronic states", "method": {"name": "r²SCAN+U (U = 1 eV on Cr), with Löwdin's projections of the states", "program": "our DFT code", "known_error": "In our tests on eleven compounds of Cr to Ni, VASP's U, which acts on other orbitals than our DFT code's, gave the d states 1 to 9 points more of the valence edge, in one made the lowest empty state another band's, and moved the d states' centre up by up to 0.4 eV and the anion's p down by up to 0.6 in the five where those were compared, while another choice of orbitals often changes a share by 10 to 60% of itself."}, "notes": ["Our DFT code projects the states on free atoms' orbitals, made orthogonal by Löwdin's method, and our own script averages over energy, so counts and shares are approximate.", "A shell's centre is the mean energy of the middle 80% of its filled states, over all its element's atoms, and its marks are the means around their 10% and 90% points. Its count includes its share of the bonds, so a formally empty shell has one too.", "What a shell has below the lowest energy that is counted, as in the 2s bands of N, O and F, is left out, so its count can be short.", "Energies are from the Fermi level, and states are counted down to −12 eV. A shell may have gaps between its marks, so its centre is a mean and needn't be a level. Weight in a distant band can pull a mark far out, and the centre too.", "The U lowers the filled states of the shell that it acts on and raises the empty ones, so these figures depend on its size.", "Densities of states are of both spins, and are converged to about 5%, except beside narrow peaks and in dips. Those at the Fermi level are averaged over about 0.1 eV, so beside a steep edge they take in its tail.", "The rest of the states lies in shells that aren't named, such as most elements' outer s, or in no orbital, as between the atoms. Most metals' empty p shells aren't projected on, so their neighbours' counts and shares take in part of that weight.", "The remaining notes are on the crystal's structure and ground state.", "r²SCAN+U can choose the wrong magnetic order, or give one to a crystal that really has none."], "caution": "The crystal's structure or ground state is in some doubt; see the notes after the results.", "values": {"filled_shells": {"Cr 3d": {"electrons_per_atom": 4.0, "centre_eV": -2.86, "lower_mark_eV": -6.7, "upper_mark_eV": -0.5}, "P 3p": {"electrons_per_atom": 1.1, "centre_eV": -6.43, "lower_mark_eV": -10.0, "upper_mark_eV": -2.8}, "O 2p": {"electrons_per_atom": 5.0, "centre_eV": -4.03, "lower_mark_eV": -7.9, "upper_mark_eV": -1.4}}, "states_at_the_fermi_level_per_eV_per_atom": 0.17, "mean_states_per_eV_per_atom_in_ranges_from_the_fermi_level": {"−1.5 to 0 eV": 0.36, "−0.3 to 0 eV": 0.18, "0 to 0.3 eV": 0.092, "0 to 1.5 eV": 0.018}, "shares_at_the_fermi_level_percent": {"O 2p": 55, "Cr 3d": 42, "the rest": 3}, "states_at_the_fermi_level_per_eV_per_atom_of_its_element": {"Cr 3d": 0.6, "P 3p": 0.004, "O 2p": 0.13}}, "structure": {"cell": {"a": 9.982, "b": 10.107, "c": 10.54, "alpha": 108.56, "beta": 111.5, "gamma": 104.89}, "sites": [["Cr", "2i", -0.001, 0.3937, 0.2414], ["Cr", "2i", 0.0115, 0.165, 0.3873], ["Cr", "2i", 0.4866, 0.3311, 0.9146], ["Cr", "2i", 0.498, 0.1109, 0.4233], ["P", "2i", 0.2331, 0.6781, 0.6141], ["P", "2i", 0.2397, 0.4668, 0.7429], ["P", "2i", 0.2496, 0.0422, 0.5526], ["P", "2i", 0.2507, 0.108, 0.9756], ["P", "2i", 0.2695, 0.2751, 0.2703], ["P", "2i", 0.3024, 0.5601, 0.2408], ["P", "2i", 0.3106, 0.8742, 0.0649], ["O", "2i", 0.1101, 0.0001, 0.822], ["O", "2i", 0.1194, 0.7173, 0.6746], ["O", "2i", 0.1231, 0.4815, 0.1654], ["O", "2i", 0.1311, 0.5021, 0.8031], ["O", "2i", 0.1338, 0.7802, 0.958], ["O", "2i", 0.1302, 0.9056, 0.5454], ["O", "2i", 0.1331, 0.2796, 0.3036], ["O", "2i", 0.1397, 0.5619, 0.4486], ["O", "2i", 0.1493, 0.0705, 0.4229], ["O", "2i", 0.1608, 0.3252, 0.5936], ["O", "2i", 0.1848, 0.1558, 0.0939], ["O", "2i", 0.3189, 0.6067, 0.7145], ["O", "2i", 0.3386, 0.1776, 0.7099], ["O", "2i", 0.349, 0.9341, 0.2305], ["O", "2i", 0.3553, 0.0255, 0.0357], ["O", "2i", 0.3516, 0.2571, 0.9936], ["O", "2i", 0.3555, 0.5733, 0.1284], ["O", "2i", 0.3632, 0.4395, 0.2938], ["O", "2i", 0.3665, 0.8225, 0.6556], ["O", "2i", 0.3751, 0.7099, 0.3818], ["O", "2i", 0.3721, 0.0004, 0.5077], ["O", "2i", 0.3844, 0.4756, 0.8729], ["O", "2i", 0.3819, 0.2329, 0.3678], ["O", "2i", 0.413, 0.7982, 0.0296]], "relaxed_in": "r²SCAN+U (U = 1 eV on Cr)", "starting_structure": "a calculated one from the Materials Project"}, "ground_state": {"method": "r²SCAN+U", "program": "our DFT code", "energy_above_hull_meV_per_atom": 13, "magnetic_order": "ferromagnetic", "kind_of_order_is_decided_in_this_method": false}, "notes_on_the_results": {"notes": ["Within 1.5 eV of the Fermi level the density of states, per eV and atom and averaged over about 0.1 eV, is highest (0.60) at the lower end of that range. Within 1.5 eV of the Fermi level it is lowest (0.000) at +1.30 eV.", "The remaining notes are on the crystal's structure and ground state.", "The magnetic order is undecided, since the lowest states are too close to rank with confidence.", "The electrons with a U may settle in several states, and this is the lowest that a search found in this cell.", "The ground state's Fermi level lies about 0.1 eV below a gap of about 2.4 eV, with 2 holes between them for every 70 atoms. A functional without exact exchange, or a high symmetry, can spread out a carrier that the real crystal traps.", "The crystal comes out as a metal with its U, which suits insulators: a U favours moments, and an order of charges or orbitals that would open a gap can be missed."]}, "run_times": {"this_property": ["Our DFT code, r²SCAN+U single point with density of states (70 atoms, 80 k-points, 8×8×8 k-mesh for the density of states, spin-polarised): 18 min on 32 vCPUs (Intel Xeon)."]}}